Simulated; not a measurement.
{"formula": "MgGa2Te4", "space_group": "I-4", "property": "refractive index and optical absorption", "method": {"name": "r²SCAN with spin–orbit coupling, by independent particles, with the shift that would give HSE06's gap without the coupling, and without excitons, local fields or phonons", "program": "dft", "known_error": "In our tests it missed 15 measured gaps of compounds of Tl, Pb or Bi by 0.4 eV on average, mostly too low, and eight refractive indices were 4% too high."}, "notes": ["Each transition is smeared by 0.1 eV, which limits how well an onset is placed.", "The onsets share the error of HSE06's gap. In our tests on 150 semiconductors to which it gave 1 to 4 eV, HSE06 missed the measured gap by 0.3 eV on average, and was up to about 1 eV too narrow in ionic ones.", "The remaining notes are on the crystal's structure and ground state.", "The gap in r²SCAN+rVV10 is typically 20 to 30% too narrow, by our tests.", "With spin–orbit coupling a gap in r²SCAN+rVV10 is usually too narrow, so it needn't be nearer the real one than the gap without."], "values": {"refractive_index_at_long_wavelengths": 2.8, "electronic_permittivity": 7.82, "refractive_index_at_589_nm": 3.28, "refractive_index_at_589_nm_by_polarisation": {"across c": 3.26, "along c": 3.32}, "birefringence_at_long_wavelengths": 0.021, "birefringence_at_589_nm": 0.059, "abbe_number": null, "onset_of_direct_absorption_at_1_per_μm_eV": 2.2, "onset_above_band_gap_eV": 0.28, "onset_of_direct_absorption_at_10_per_μm_eV": 2.56, "direct_absorption_at_589_nm_per_μm": 0, "efficiency_of_an_ideal_solar_cell_0.5_μm_thick_by_direct_absorption_percent": 15.7}, "structure": {"cell": {"a": 6.17, "c": 11.737}, "sites": [["Mg", "2a", 0, 0, 0], ["Ga", "2b", 0, 0, 0.5], ["Ga", "2c", 0, 0.5, 0.25], ["Te", "8g", 0.2274, 0.2487, 0.6369]], "relaxed_in": "r²SCAN+rVV10", "starting_structure": "a calculated one, made by putting other elements into a structure from the Materials Project or the Crystallography Open Database and relaxing it with the learned potential PET-OMat"}, "ground_state": {"method": "r²SCAN+rVV10", "program": "dft", "energy_above_hull_meV_per_atom": 0, "magnetic_order": "none"}, "notes_on_the_results": {"notes": ["Every transition is moved up by 0.32 eV, which without the coupling would make the least direct gap 2.44 eV, as in HSE06. The coupling narrows r²SCAN's least direct gap by 0.29 eV, to 1.82 eV, which the shift makes 2.15 eV. It narrows r²SCAN's band gap by 0.26 eV, and the same change turns the 2.18 eV in HSE06 into 1.91 eV.", "The polarisations' onsets lie close together: their spread, from where one reaches 1 per μm to where all do, is 0.01 eV.", "Up to 9 eV, the mean ε₂, smoothed, has peaks of 7.8 at 3.0 eV and 12 at 5.3 eV.", "The mean index rises by 0.7078 from 656 to 486 nm, for an Abbe number of 3.2, which doesn't count, since the crystal absorbs at or near those wavelengths.", "Sunlight (AM1.5G) offers 16.6 mA/cm² above the band gap of 1.91 eV, of which a film 500 nm thick on a mirror, with no reflection at its front, absorbs 10.7 by direct transitions. With only the radiative loss of a perfect absorber with that gap, a film's efficiency would be 15.7%.", "Without the coupling, by the same functional and shift, absorption would reach 1 per μm at 2.45 eV, which is 0.27 eV above its band gap of 2.18 eV; the index at 589 nm would be 3.19; a film's efficiency would be 11.5%."]}, "run_times": {"this_property": ["r²SCAN single point, 2 runs (7 atoms): 11 s (200 k-points) and 12 s (4×4×4 k-mesh) on 4 vCPUs (Intel Xeon).", "r²SCAN single point with band energies, 4 runs (7 atoms, 4×4×4 k-mesh): from 8 s (bands at 4 k-points) to 20 s (bands at 62 k-points) on 4 vCPUs, summing to 48 s.", "HSE06 single point with band energies (7 atoms, 4×4×4 k-mesh, bands at 3 k-points): 25 s on 16 vCPUs (AMD EPYC).", "r²SCAN+SOC single point with band energies (7 atoms, 4×4×4 k-mesh, with a search for the band edges over many further k-points): 9 s on 16 vCPUs (AMD EPYC).", "r²SCAN+SOC single point with independent-particle optics (7 atoms, 4×4×4 k-mesh, 16×16×16 k-mesh for the optics, 80 empty bands): 35 min on 16 vCPUs (AMD EPYC).", "r²SCAN single point with independent-particle optics (7 atoms, 4×4×4 k-mesh, 16×16×16 k-mesh for the optics, 40 empty bands): 2.8 min on 16 vCPUs (AMD EPYC).", "r²SCAN single point with independent-particle optics (7 atoms, 75 k-points, 40 empty bands): 2.4 min on 4 vCPUs (AMD EPYC).", "Together these used 10 vCPU-hours."]}}